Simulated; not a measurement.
{"formula": "Ac2NpPuN6", "space_group": "P2_1/c", "property": "electric field gradients and quadrupole couplings", "method": {"name": "r²SCAN", "program": "dft", "known_error": "In our tests on 74 crystals, none a known magnet or with a U, 83 quadrupole couplings lay typically 10% from the measured ones, but small ones can be far off, and in four salts with nearly degenerate d orbitals Fe's Mössbauer splittings were mostly 1.6 to 3 times too large."}, "notes": ["The gradients are for atoms at rest. Vzz is the tensor's principal value of largest size. A coupling is the size of eQVzz/h, for the isotope's tabulated quadrupole moment Q (Stone, IAEA, INDC(NDS)-0833, 2021). A site's number counts its element's sites in the structure's order.", "Spin–orbit coupling is left out, which can move the gradients at and beside Np and Pu. In our tests it moved some heavy elements' by next to nothing, and Bi's in Bi₂Se₃ by over half.", "We haven't compared a gradient at Ac with measurement, so the known error doesn't cover it.", "The gradients are those of the magnetic state, whose order, uneven filling of the orbitals or slight distortion can give a site a gradient or an asymmetry that the structure's symmetry forbids. Where it makes a site's atoms differ, the largest is given. An NQR line leaves out the hyperfine field of that order, which would split it.", "The remaining notes are on the crystal's structure and ground state.", "A partly filled 5f shell has several states in r²SCAN, and a calculation can end in one that is up to 0.1 eV per atom above the lowest, with another gap and another ranking of the magnetic orders.", "The ground state's moments on neptunium and plutonium are the spins alone, without the orbital moments that spin–orbit coupling brings. The real moments on neptunium and plutonium, and their order, may be quite different, or they may vanish.", "r²SCAN puts the filled 5f levels of neptunium and plutonium too high and the empty ones too low, so the real gap may be much wider than r²SCAN's.", "The ground state's two gaps alone don't show whether spin–orbit coupling has inverted the bands.", "With spin–orbit coupling a gap in r²SCAN is usually too narrow, unless the bands are inverted, so it needn't be nearer the real one than the gap without.", "r²SCAN can choose the wrong magnetic order, or give one to a crystal that really has none."], "caution": "Some of these results are doubtful; see the notes after them.", "values": {"sites": {"Ac": {"Vzz_1e21_V_per_m2": -19.8, "asymmetry": 0.4}, "Np": {"Vzz_1e21_V_per_m2": null}, "Pu": {"Vzz_1e21_V_per_m2": null}, "N1": {"Vzz_1e21_V_per_m2": 1.07, "asymmetry": 0.83, "Vzz_axis": "at 89° to its shortest bond (to Np)", "isotope": "14N", "quadrupole_coupling_size_MHz": 0.53, "highest_NQR_line_MHz": 0.507}, "N2": {"Vzz_1e21_V_per_m2": -0.62, "asymmetry": 0.61, "Vzz_axis": "at 84° to its shortest bond (to Pu)", "isotope": "14N", "quadrupole_coupling_size_MHz": 0.308, "highest_NQR_line_MHz": 0.278}, "N3": {"Vzz_1e21_V_per_m2": -0.23, "asymmetry": 0.43, "Vzz_axis": "at 43° to its shortest bond (to Np)", "isotope": "14N", "quadrupole_coupling_size_MHz": 0.116, "highest_NQR_line_MHz": 0.099}}}, "structure": {"cell": {"a": 6.015, "b": 6.069, "c": 10.376, "beta": 124.33}, "sites": [["Ac", "4e", 0.2584, 0.0275, 0.7539], ["Np", "2a", 0, 0, 0], ["Pu", "2d", 0.5, 0, 0.5], ["N", "4e", 0.1615, 0.0125, 0.2304], ["N", "4e", 0.2873, 0.7002, 0.0369], ["N", "4e", 0.3082, 0.2141, 0.0342]], "relaxed_in": "r²SCAN", "starting_structure": "a calculated one from the Alexandria database"}, "ground_state": {"method": "r²SCAN", "program": "dft", "energy_above_hull_meV_per_atom": 2, "magnetic_order": "ferrimagnetic"}, "notes_on_the_results": {"notes": ["In 10²¹ V/m², Vzz comes out as −23.9 (asymmetry 0.82) at Np and +61.5 (asymmetry 0.20) at Pu. That isn't given as a value, since the f shell may be partly filled, and this calculation can't be relied on for which of its orbitals are filled.", "By Löwdin's projections, N1's p orbital along the axis of Vzz holds 1.31 electrons, and the two across it 1.29 each on average; N2's p orbital along the axis of Vzz holds 1.32 electrons, and the two across it 1.27 each on average; N3's p orbital along the axis of Vzz holds 1.28 electrons, and the two across it 1.31 each on average. These counts move charge from anions to cations, so they compare only between sites with like neighbours, and to about 0.03 electron. In our tests an imbalance of under 0.2 electron followed the gradient poorly.", "Where the asymmetry is near 1, Vzz's sign and axis say little."]}, "run_times": {"this_property": ["r²SCAN single point with electric field gradients (20 atoms, 120 k-points, spin-polarised): 64 s on 16 vCPUs (AMD EPYC).", "r²SCAN single point (20 atoms, 120 k-points, spin-polarised): 2.6 min on 16 vCPUs (Intel Xeon).", "Together these used 59 vCPU-minutes."]}}